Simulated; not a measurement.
{"formula": "Sc2HfZrO", "space_group": "P4/mmm", "property": "electric field gradients and quadrupole couplings", "method": {"name": "r²SCAN", "program": "dft", "known_error": "In our tests on 74 crystals, none a known magnet or with a U, 83 quadrupole couplings lay typically 10% from the measured ones, but small ones can be far off, and in four salts with nearly degenerate d orbitals Fe's Mössbauer splittings were mostly 1.6 to 3 times too large."}, "notes": ["The gradients are for atoms at rest. Vzz is the tensor's principal value of largest size. A coupling is the size of eQVzz/h, for the isotope's tabulated quadrupole moment Q (Stone, IAEA, INDC(NDS)-0833, 2021).", "Spin–orbit coupling is left out, which can move the gradients at and beside Hf. In our tests it moved some heavy elements' by next to nothing, and Bi's in Bi₂Se₃ by over half.", "The gradients are those of the magnetic state, whose order, uneven filling of the orbitals or slight distortion can give a site a gradient or an asymmetry that the structure's symmetry forbids. Where it makes a site's atoms differ, the largest is given. An NQR line leaves out the hyperfine field of that order, which would split it."], "caution": "Some of these results are doubtful; see the notes after them.", "structure": {"cell": {"a": 4.399, "c": 4.735}, "sites": [["Sc", "2e", 0, 0.5, 0.5], ["Hf", "1a", 0, 0, 0], ["Zr", "1c", 0.5, 0.5, 0], ["O", "1d", 0.5, 0.5, 0.5]], "relaxed_in": "r²SCAN", "starting_structure": "a calculated one from the Alexandria database"}, "values": {"sites": {"Sc": {"Vzz_1e21_V_per_m2": 1.95, "asymmetry": 0.92, "Vzz_axis": "at right angles to c", "isotope": "45Sc", "quadrupole_coupling_size_MHz": 10.4, "highest_NQR_line_MHz": 2.02}, "Hf": {"Vzz_1e21_V_per_m2": -4.53, "asymmetry": 0.0, "isotope": "177Hf", "quadrupole_coupling_size_MHz": 369, "highest_NQR_line_MHz": 79.1}, "Zr": {"Vzz_1e21_V_per_m2": -2.24, "asymmetry": 0.0, "isotope": "91Zr", "quadrupole_coupling_size_MHz": 9.53, "highest_NQR_line_MHz": 2.86}, "O": {"Vzz_1e21_V_per_m2": 2.37, "asymmetry": 0.0, "isotope": "17O", "quadrupole_coupling_size_MHz": 1.47, "highest_NQR_line_MHz": 0.44}}}, "ground_state": {"method": "r²SCAN", "program": "dft", "energy_above_hull_meV_per_atom": 102, "magnetic_order": "antiferromagnetic"}, "notes_on_the_results": {"notes": ["At Hf, Zr and O, a coarser mesh of k-points may change the gradient by up to a quarter, or by 0.04 × 10²¹ V/m² where it is small.", "Where the asymmetry is near 1, Vzz's sign and axis say little.", "The remaining notes are on the crystal's structure and ground state.", "DFT often gives a metal weak moments that the real one lacks, so this one's may not be real."]}, "run_times": {"this_property": ["r²SCAN single point with electric field gradients, 2 runs (10 atoms, spin-polarised): 30 s (1,000 k-points) and 62 s (2,028 k-points) on 16 vCPUs (Intel Xeon)."]}}